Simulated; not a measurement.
{"formula": "Y4GaC2S", "space_group": "P-6m2", "property": "magnetic ground state among collinear orders", "method": {"name": "r²SCAN", "program": "dft", "known_error": "On metals with no moment on V to Ni or in an f shell in our tests, it told rightly whether a magnet has a net moment or is an antiferromagnet in 4 of 7, gave moments to 7 of 18 that have no magnetic order, and made weak magnets' moments several times too large. Its competing phases and elements may have used any of our builds. Put on one zero, their energies agreed within 0.13 meV per atom in nine of ten, but about one magnetic run in fifty ended in another state."}, "notes": ["The moments are spins alone, and a site's is that within a sphere whose radius is about 0.4 of its atom's shortest bond."], "caution": "Some of these results are doubtful; see the notes after them.", "values": {"magnetic_order": "ferromagnetic", "kind_of_order_is_decided_in_this_method": false, "net_moment_μB_per_formula_unit": 0.32, "magnetisation_T": 0.023, "site_moments_μB": {"Ga": 0.08}, "spin_polarisation_at_fermi_level_percent": -84, "list_of_orders": [{"order": "parallel spins", "energy_meV_per_magnetic_atom": 0}, {"order": "no moments", "energy_meV_per_magnetic_atom": 19.4}]}, "structure": {"cell": {"a": 3.656, "c": 14.142}, "sites": [["Y", "2g", 0, 0, 0.3661], ["Y", "2h", "1/3", "2/3", 0.1753], ["Ga", "1a", 0, 0, 0], ["C", "2i", "2/3", "1/3", 0.2702], ["S", "1d", "1/3", "2/3", 0.5]], "relaxed_in": "r²SCAN", "starting_structure": "a calculated one from the Open Quantum Materials Database"}, "ground_state": {"method": "r²SCAN", "program": "dft", "energy_above_hull_meV_per_atom": 112}, "notes_on_the_results": {"notes": ["By their coarse meshes of k-points, the list's energies can be several meV off.", "The polarisation is averaged over about 0.1 eV, and is negative since it favours the minority spin.", "The magnetic order is undecided, since a rougher run with opposed spins, which are slight within the atomic spheres, ended near or below parallel spins and wasn't followed up. The values are for the lowest of the other states. DFT often gives a metal weak moments that the real one lacks, so this one's may not be real.", "No state is clearly lower than this one, of those found from five collinear starts. The list's distances and energies, per Ga, are from rougher runs with fewer k-points, on the structure relaxed from parallel spins. With the two compared states relaxed and with the full k-points, the best other state lies 18.7 meV per Ga higher. Most of the moment lies outside the spheres of the atoms that count as magnetic, so these energies aren't couplings between those atoms' spins. One rougher run, whose opposed spins are slight within the atomic spheres, ended 0.4 meV per Ga above parallel spins, and isn't counted among the other states. So parallel spins may lead by less or not at all."]}}